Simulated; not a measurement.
{"formula": "Ba3Sc4O9", "space_group": "R-3m", "property": "point defect", "of": {"defect": "Sc on Ba's site", "site": ["Ba", "6c", 0, 0, 0.4211]}, "method": {"name": "r²SCAN supercell at one k-point, searched from several starting structures in PBEsol, corrected for its size, and set against HSE06's band edges", "program": "VASP 6.6.1, with our DFT code for the band edges and the permittivity, and pydefect 0.10.1 for the correction", "known_error": "This sort of defect wasn't checked systematically, but donors' levels deeper than 0.1 eV were 0.4 eV from measured ones on average, and anion vacancies' 0.6 eV; formation energies were 0.5 eV off for Schottky and Frenkel pairs, nearly all in halides, and a like calculation of neutral oxygen vacancies was 0.8 eV off."}, "notes": ["Where Sc has a partly filled d or f shell, its levels are less sure, since r²SCAN misplaces such a shell.", "Places off the site weren't searched at a charge of +1, and so small an ion may lie lower at one. Only the nearest neighbours are listed, so longer bonds may be left out. HSE06 often makes so wide a gap too narrow, by a few tenths of an eV or, in the widest, by over 2 eV, so levels may lie further from one edge or both than is given, and one just inside the true gap may be missed. The edges' error also passes into the formation energies of charged states, and of those with a shallow or localised carrier.", "The remaining notes are on the crystal's structure and ground state.", "The gap in r²SCAN is typically 20 to 30% too narrow, by our tests."], "caution": "Some of these results are doubtful; see the notes after them.", "structure": {"cell": {"a": 5.789, "c": 23.816}, "sites": [["Ba", "3a", 0, 0, 0], ["Ba", "6c", 0, 0, 0.4211], ["Sc", "6c", 0, 0, 0.1577], ["Sc", "6c", 0, 0, 0.2821], ["O", "9e", 0.5, 0, 0], ["O", "18h", 0.1614, 0.8386, 0.7769]], "relaxed_in": "r²SCAN", "starting_structure": "a calculated one, made by putting other elements into a structure from the Materials Project or the Crystallography Open Database and relaxing it with the learned potential PET-OMat"}, "values": {"host_band_gap_eV": 4.95, "stable_charges": [1, 0, -1], "transition_levels": [{"charges": "+1/0", "above_valence_band_eV": 4.0, "below_conduction_band_eV": 0.96}, {"charges": "0/-1", "above_valence_band_eV": 4.58, "below_conduction_band_eV": 0.37}], "formation_energy_with_fermi_level_at_valence_band_top_eV": {"+1": -2.48, "0": 1.51, "-1": 6.1}, "formation_energy_with_fermi_level_in_mid_gap_eV": -0.01, "growth_for_these_energies": {"favours_the_defect": "most", "chemical_potentials_from_elements_at_0_K_eV": {"Sc": -0.79, "Ba": 0.0}, "in_equilibrium_with": ["elemental Ba", "solid BaSc₂O₄ from the Materials Project"]}, "opposite_growth": {"chemical_potentials_from_elements_at_0_K_eV": {"Sc": -8.23, "Ba": -4.5}, "in_equilibrium_with": ["O₂ gas at 1000 K and 1 bar", "solid Ba₃Sc₂O₆ from OQMD"], "adds_to_formation_energy_eV": 2.94}, "unpaired_electrons": {"+1": 0, "0": 1, "-1": 0}, "capture_of_a_carrier": {"charge_before": 0, "captures": "hole", "zero_phonon_line_eV": 4.0, "relaxation_energy_eV": 1.32, "mean_phonon_energy_meV": 36, "huang_rhys_factor": null, "classical_barrier_to_nonradiative_capture_eV": 1.35, "emission_peak_if_radiative_eV": 2.67, "emission_width_at_300_K_eV": 0.66}}, "ground_state": {"method": "r²SCAN", "program": "our DFT code", "energy_above_hull_meV_per_atom": 0, "magnetic_order": "none"}, "notes_on_the_results": {"notes": ["Charges from +1 to −1 were calculated, in a supercell of 64 atoms whose images lie 10.4 Å apart. There, at one mean-value k-point, away from Γ, VASP relaxed ten defect structures with PBEsol, and then, with r²SCAN, the best at each charge that the defect held. A relaxation stops, often at its first step in the second functional, once it is predicted to gain under 4 meV more in the first or 8 meV in the second, and that gain is counted. One that runs out of steps may have up to 50 meV left. The size correction (after Kumagai and Oba) uses a static permittivity of 24 to 31 by axis. Of two sites it is on the one that is lowest at a charge of +1, by 1.33 eV in PBEsol. Its other charges were started only there, and on another site its levels may differ.", "Aligned by the mean electrostatic potential, HSE06's valence-band top lies 0.68 eV below r²SCAN's, and its conduction-band bottom 0.35 eV above r²SCAN's, whose gap is 3.92 eV with the supercell's settings. Unless it is said below, a deep level stays put while those edges move, so its depth changes by that edge's shift.", "At a charge of +1, it has 5 O at 2.03 to 2.23 Å, where Ba had 9 O at 2.68 to 2.94 Å (of which 4 O are now 3.26 to 3.54 Å away), and lies 0.6 Å off the site, and 2 O atoms have moved 0.8 to 0.9 Å towards the defect's site. At a charge of 0, with one unpaired electron and 67% of the atoms' spin on one Sc, it has 4 O at 2.10 to 2.14 Å, where Ba had 9 O at 2.68 to 2.94 Å (of which 5 O are now 3.12 to 3.90 Å away), and lies 0.9 Å off the site. At a charge of −1, it has 4 O at 2.09 to 2.18 Å, where Ba had 9 O at 2.68 to 2.94 Å (of which 5 O are now 3.23 to 4.01 Å away), and lies 0.9 Å off the site.", "At a charge of 0 the defect can capture a hole from the valence-band top, which frees 4.00 eV. The atoms then move, by 9.0 amu^½ Å in mass-weighted distance, and give 1.32 eV to phonons, so the emission peaks at 2.67 eV. Of that relaxation, 0.37 eV is the correction for the cell's size, mostly for the ions' polarisation beyond it. The motion and its forces are only those within the cell. By the forces that set off that motion, the phonons' mean energy is 36 meV, and so the Huang–Rhys factor is 37. That makes the band 0.51 eV wide at half its height in the cold, and 0.66 eV at 300 K. The two states' parabolas cross 1.3 eV up, which is the classical barrier to capture without light. Any error in HSE06's gap passes into these energies. Stiff modes rule the phonons' mean energy, and far softer ones the atoms' motion, so that Huang–Rhys factor can't be trusted. The hole is taken from its band's edge, though by this method it first traps itself in this crystal, by 0.41 eV, which would lower the zero-phonon line by as much. In our tests in GaN, this method's emission peaks were 0.15 to 0.9 eV too low.", "O₂ is taken as no richer than at 1000 K and 1 bar, and all else is at 0 K. With the Fermi level less than 2.48 eV above the valence-band top its energy is below zero, so it would form until it had pushed the Fermi level back."]}, "run_times": {"this_property": ["Our DFT code, r²SCAN single point (16 atoms, 49 k-points): 5 s on 4 vCPUs (AMD EPYC).", "Our DFT code, HSE06 single point with band energies (16 atoms, 25 k-points, bands at 4 k-points): 52 s on 16 vCPUs (AMD EPYC).", "Our DFT code, r²SCAN single point with band energies (16 atoms, 108 k-points, bands at 4 k-points): 9 s on 4 vCPUs (AMD EPYC).", "Our DFT code, r²SCAN DFPT Γ-point phonons, permittivity and Born charges with their ground state (16 atoms, 49 k-points, further k-points of its own for the field's response): 27 s on 16 vCPUs (AMD EPYC).", "pydefect, finite-size charge corrections, 11 runs: 2 to 3 s each on 4 vCPUs (AMD EPYC), summing to 27 s.", "Its runs, timed or not, include those on the perfect crystal, and any on an element, but not those behind its hull of competing phases."]}}